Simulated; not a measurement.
{"formula": "Rb3Ce2TbS6", "space_group": "C2/m", "property": "refractive index and optical absorption", "method": {"name": "r²SCAN+rVV10 by independent particles, moved to HSE06's gap, without excitons, local fields, phonons or spin–orbit coupling", "program": "our DFT code", "known_error": "We have no test on magnets or with 4f electrons held in the core, and in our tests on 54 other crystals with direct gaps over 1.2 eV, it missed the refractive index measured below the gap by 3% on average."}, "notes": ["Spin–orbit coupling, which is left out, splits a partly filled f shell, and may change the gap and this spectrum markedly.", "The onsets share the error of HSE06's gap. We have no test on such magnets, and in our tests on 44 magnetic insulators of 3d metals HSE06 missed the measured gap by 0.7 eV on average.", "Coordinates of k are in the reciprocal axes of the conventional cell.", "The remaining notes are on the crystal's structure and ground state.", "Tb is calculated as trivalent, with its 4f electrons held in the core, so their moment and levels are left out. Its PAW file is pslibrary's, regenerated with an added f projector that was set by agreement with VASP.", "r²SCAN leaves the 4f electron of trivalent Ce at the Fermi level, which can make an insulator a metal. A partly filled 4f shell has several states in r²SCAN, and a calculation can end in one that is up to 0.1 eV per atom above the lowest.", "Beside the open 4f shell of trivalent Ce, Eu or Yb, the gap in r²SCAN+rVV10 usually opens at the 4f levels, and was 4 to 8 times too narrow in our tests on five oxides.", "r²SCAN+rVV10 can choose the wrong magnetic order, or give one to a crystal that really has none."], "caution": "Some of these results are doubtful; see the notes after them.", "structure": {"cell": {"a": 7.241, "b": 12.542, "c": 7.98, "beta": 107.61}, "sites": [["Rb", "2a", 0, 0, 0], ["Rb", "4g", 0, 0.3322, 0], ["Ce", "4h", 0, 0.1666, 0.5], ["Tb", "2d", 0, 0.5, 0.5], ["S", "4i", 0.2416, 0, 0.6978], ["S", "8j", 0.228, 0.3378, 0.6974]], "relaxed_in": "r²SCAN+rVV10", "starting_structure": "a calculated one from the Alexandria database"}, "values": {"refractive_index_at_long_wavelengths": 2.0, "electronic_permittivity": 3.99, "refractive_index_at_589_nm": 2.05, "refractive_index_at_589_nm_by_polarisation": {"perpendicular to the ab plane": 1.98, "along b": 2.09, "along a": 2.09}, "birefringence_at_long_wavelengths": 0.087, "birefringence_at_589_nm": 0.102, "abbe_number": 23, "onset_of_direct_absorption_at_1_per_μm_eV": 3.01, "onset_above_band_gap_eV": 0.08, "onset_of_direct_absorption_at_10_per_μm_eV": 5.4, "direct_absorption_at_589_nm_per_μm": 0, "efficiency_of_an_ideal_solar_cell_0.5_μm_thick_by_direct_absorption_percent": 3.8}, "ground_state": {"method": "r²SCAN+rVV10", "program": "our DFT code", "energy_above_hull_meV_per_atom": 3, "magnetic_order_without_the_4f_moments_of_Tb": "ferromagnetic", "kind_of_order_is_decided_in_this_method": false}, "notes_on_the_results": {"notes": ["Every transition is moved up by 2.17 eV, which makes the least direct gap 2.96 eV, as in HSE06. The band gap in HSE06 is 2.93 eV, and without phonons nothing is absorbed between the two.", "The transition across r²SCAN+rVV10's least direct gap, at the zone-boundary point k = (0, 1, 0), is weak: its Kane energy 2|p|²/m is 0.03 eV, as a mean over polarisations. The first transition at that point whose mean Kane energy is 1 eV or more lies 2.37 eV higher.", "Some polarisation reaches 1 per μm at 2.99 eV, and at 3.08 eV all of them do, a spread of 0.09 eV. The first polarisation lies along a and the last perpendicular to the ab plane, 86° apart.", "Up to 10 eV, the mean ε₂, smoothed by 0.1 eV, has peaks of 0.31 at 3.2 eV, 5.4 at 6.3 eV and 6.8 at 8.9 eV.", "Sunlight (AM1.5G) offers 2.2 mA/cm² above the band gap of 2.93 eV, of which a film 500 nm thick on a mirror, with no reflection at its front, absorbs 1.6. With only the radiative loss of a perfect absorber with that gap, a film's efficiency would be 3.8%. That is as uncertain as the absorption near the edge.", "The shift exceeds the gap that it corrects, so the strength of the absorption near the edge is uncertain. Where that absorption is strong, the index is uncertain too, even at long wavelengths. In a magnet one shift for all transitions is crude, and those within an ion's own shell, which colour many such crystals, are missing. The 4f electrons of Tb are held in the core, so every transition from or to them is missing, and the real crystal can absorb light below these onsets. r²SCAN+rVV10 misplaces the f levels of Ce, so the transitions from or to them are unreliable.", "The remaining notes are on the crystal's structure and ground state.", "The magnetic order is undecided, since the lowest states are too close to rank with confidence.", "The gap depends on the order: in r²SCAN+rVV10 and on the same k-points, another state, with opposed spins and no net moment, has a gap that is 0.11 eV wider."]}, "run_times": {"this_property": ["Our DFT code, HSE06 single point with band energies (12 atoms, 3×3×3 k-mesh, bands at 5 k-points, spin-polarised): 5.6 min on 16 vCPUs (Intel Xeon).", "Our DFT code, r²SCAN+rVV10 single point with independent-particle optics, 2 runs (12 atoms, 5×5×5 k-mesh, spin-polarised): 67 s (1 k-point for the optics, 49 empty bands) and 9.3 min (91 empty bands, k·p interpolation between the k-points) on 16 vCPUs (Intel Xeon).", "Together these used 4.3 vCPU-hours."]}}